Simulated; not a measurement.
{"formula": "BaInGaF6", "space_group": "P3m1", "property": "surface energy and band edges", "of": {"face": "(0 0 0 1)", "terminations": ["Ba, with 3 F at 0.46 Å beneath it as cut", "InF3, with Ga at 0.98 Å beneath it as cut"]}, "method": {"name": "r²SCAN on a slab", "program": "dft"}, "notes": ["The cut breaks 10.5 Ba–F (2.76 Å) bonds per nm², besides 10.5 In–F (3.18 Å) contacts, for the two new faces together.", "The slab's two sides differ, so its energy and stress are their means, and any pair of numbers is in the order of the terminations.", "The slab is bare and stoichiometric. A learned potential (PET-OMat) chose its cut.", "The remaining notes are on the crystal's structure and ground state.", "The gap of a halide in r²SCAN is typically 25 to 35% too narrow, by our tests."], "caution": "Some of these results are doubtful; see the notes after them.", "structure": {"cell": {"a": 5.736, "c": 4.709}, "sites": [["Ba", "1a", 0, 0, 0], ["In", "1b", "1/3", "2/3", 0.4682], ["Ga", "1c", "2/3", "1/3", 0.6732], ["F", "3d", 0.5093, 0.4907, 0.9032], ["F", "3d", 0.8302, 0.1698, 0.4653]], "relaxed_in": "r²SCAN", "starting_structure": "a calculated one from the Alexandria database", "slab": {"atoms": 45, "thickness_A": 23.5, "surface_cell": {"a": 5.74, "b": 5.74, "gamma": 120.0}}}, "values": {"mean_surface_energy_J_per_m2": null, "ionisation_energy_eV": null, "electron_affinity_eV": null}, "ground_state": {"method": "r²SCAN", "program": "dft", "energy_above_hull_meV_per_atom": 43, "magnetic_order": "none"}, "notes_on_the_results": {"notes": ["Those differ slightly, which adds to the error of any difference between the runs, and can by itself fail a check.", "As cut, the slab has an electric field inside, from a polar cut or from charge that passes between its sides, and it wasn't relaxed. Another termination of this face needn't have one. Such a field tilts a slab's levels, and makes its energy depend on its thickness. So its figures are unreliable, and none is given as a value."], "on_the_method": {"known_error": "None applies, since it gives no value."}}, "run_times": {"this_property": ["The learned potential PET-OMat, first guess at the structure, which DFT may not use (9 atoms): 11 s on 4 vCPUs (Intel Xeon).", "The learned potential PET-OMat, screening and relaxations of candidate slabs, 6 runs (at most 128 atoms): from 83 s (1 face) to 5.8 min (12 faces) on 16 vCPUs (Intel Xeon), summing to 13 min.", "r²SCAN single point, 18 runs: from 7 s (9 atoms, 1,400 k-points) to 3.3 min (72 atoms, 50 k-points, cell with vacuum) on 16 vCPUs, summing to 14 min.", "r²SCAN single point, 7 runs: from 7 s (9 atoms, 96 k-points) to 41 s (45 atoms, 16 k-points, cell with vacuum) on 4 vCPUs, summing to 92 s.", "r²SCAN single point, 2 runs (45 atoms, cell with vacuum): 65 s (20 k-points) and 3.5 min (120 k-points) on 16 vCPUs (AMD EPYC).", "r²SCAN relaxation in a fixed cell, 4 runs (6 k-points, cell with vacuum): from 43 s (54 atoms, 6 steps) to 2.1 min (81 atoms, 10 steps) on 16 vCPUs (AMD EPYC), summing to 4.7 min.", "r²SCAN single point with band energies, 2 runs (81 atoms, 9 k-points, bands at 17 k-points, cell with vacuum): 2.1 to 2.3 min each on 16 vCPUs (AMD EPYC).", "r²SCAN single point with band energies, 2 runs (9 atoms, bands at 1 k-point): 5 s (48 k-points) and 5 s (80 k-points) on 4 vCPUs (AMD EPYC).", "HSE06 single point (9 atoms, 48 k-points): 9 s on 16 vCPUs (AMD EPYC).", "HSE06 single point (54 atoms, 4 k-points, cell with vacuum): 54 s on 16 vCPUs (AMD EPYC).", "Together these used 11 vCPU-hours.", "These runs were for 8 cuts of its faces together."]}}